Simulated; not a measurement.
{"formula": "Cu14AuGe", "space_group": "Amm2", "property": "plasma frequency and Fermi velocity", "method": {"name": "r²SCAN", "program": "The DFT code and BoltzTraP2 26.3.1", "known_error": "In our tests on 28 metals, its plasma frequencies missed the measured ones by 13% in the median and were mostly too high, most of all in the magnets Fe and FeSn, at 1.7 and 2.6 times the measured."}, "notes": ["BoltzTraP2 interpolated the bands from 3300 irreducible k-points. The sums over the Fermi surface are at 300 K, without spin–orbit coupling. The plasma frequency is Drude's, unscreened. All electrons are taken to have one mean free path λ, which isn't calculated. Correlations that make electrons heavier are left out."], "values": {"plasma_frequency_eV": 6.11, "rms_fermi_velocity_1e5_m_per_s": 7.47, "resistivity_times_mean_free_path_1e-16_ohm_m2": 10.6, "lowest_plasma_frequency_eV": 5.96, "highest_plasma_frequency_eV": 6.24, "resistivity_times_mean_free_path_along_best_axis_1e-16_ohm_m2": 10.3, "resistivity_times_mean_free_path_along_worst_axis_1e-16_ohm_m2": 11.0}, "structure": {"cell": {"a": 8.414, "b": 5.195, "c": 8.883}, "sites": [["Cu", "2a", 0, 0, 0], ["Cu", "2a", 0, 0, 0.4994], ["Cu", "4c", 0.24, 0, 0.6659], ["Cu", "4c", 0.2467, 0, 0.1664], ["Cu", "4d", 0, 0.2477, 0.2488], ["Cu", "4e", 0.5, 0.2484, 0.5845], ["Cu", "8f", 0.2401, 0.247, 0.4195], ["Au", "2b", 0.5, 0, 0.8353], ["Ge", "2b", 0.5, 0, 0.3334]], "relaxed_in": "r²SCAN", "starting_structure": "a calculated one from the Alexandria database"}, "ground_state": {"method": "r²SCAN", "program": "dft", "energy_above_hull_meV_per_atom": 38, "magnetic_order": "none"}, "notes_on_the_results": {"notes": ["The plasma frequency is 6.24 eV along b, 6.12 along a and 5.96 along c, with a root mean square of 6.11. On their own k-mesh, these sums have 0.31 states per eV and atom at the Fermi level.", "The resistivity times λ is 10.3 × 10⁻¹⁶ Ω m² along b, 10.4 along a and 11.0 along c, with a harmonic mean of 10.6."]}, "run_times": {"this_property": ["r²SCAN single point with band energies, 17 runs (16 atoms, 256 k-points): from 51 s (bands at 78 k-points) to 2.4 min (bands at 427 k-points) on 16 vCPUs, summing to 27 min.", "BoltzTraP2, band interpolation and Boltzmann transport, 4 runs (16 atoms, 6 bands): from 8 s (78 irreducible k-points) to 16 s (1,281 irreducible k-points) on 4 vCPUs (AMD EPYC), summing to 48 s.", "BoltzTraP2, band interpolation and Boltzmann transport (16 atoms, 6 bands, 3,300 irreducible k-points): 32 s on 32 vCPUs (AMD EPYC).", "Together these used 7.6 vCPU-hours."]}}